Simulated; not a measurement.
{"formula": "C16H18O4", "space_group": "P2_1/c", "property": "electric field gradients and quadrupole couplings", "method": {"name": "r²SCAN+rVV10", "program": "dft", "known_error": "In our tests on 74 crystals, 83 quadrupole couplings of various elements lay typically 10% from the measured ones, and within 25% four times in five, though small ones can be far off."}, "notes": ["The gradients are for atoms at rest. Vzz is the tensor's principal value of largest size. A coupling is the size of eQVzz/h, for the isotope's tabulated quadrupole moment Q (Stone, IAEA, INDC(NDS)-0833, 2021). A site's number counts its element's sites in the structure's order.", "Our tests had no ²H. Where water or a CH₃, NH₃ or NH₄ group turns, a measured coupling is an average, and can be far smaller.", "The remaining notes are on the crystal's structure and ground state.", "In a crystal of molecules, the gap in r²SCAN+rVV10 was typically 35 to 45% narrower than by G₀W₀ in our tests."], "caution": "Some of these results are doubtful; see the notes after them.", "structure": {"cell": {"a": 14.924, "b": 4.929, "c": 8.976, "beta": 97.05}, "sites": [["C", "4e", 0.0289, 0.1063, 0.465], ["C", "4e", 0.1287, 0.0609, 0.5073], ["C", "4e", 0.1748, 0.6419, 0.94], ["C", "4e", 0.1763, 0.218, 0.6196], ["C", "4e", 0.2663, 0.6879, 0.983], ["C", "4e", 0.267, 0.1727, 0.6654], ["C", "4e", 0.3124, 0.5313, 0.0972], ["C", "4e", 0.4491, 0.7287, 0.5829], ["H", "4e", 0.0051, 0.2806, 0.2665], ["H", "4e", 0.0107, 0.1951, 0.0077], ["H", "4e", 0.1401, 0.7324, 0.3516], ["H", "4e", 0.1421, 0.1212, 0.1726], ["H", "4e", 0.2998, 0.6525, 0.4283], ["H", "4e", 0.3032, 0.2049, 0.2537], ["H", "4e", 0.4193, 0.5297, 0.5995], ["H", "4e", 0.4495, 0.7354, 0.9626], ["H", "4e", 0.5177, 0.733, 0.6401], ["O", "4e", 0.0029, 0.0957, 0.3073], ["O", "4e", 0.4015, 0.5627, 0.1494]], "relaxed_in": "r²SCAN+rVV10", "starting_structure": "a measured one from the Crystallography Open Database"}, "values": {"sites": {"C1": {"Vzz_1e21_V_per_m2": 3.42, "asymmetry": 0.12}, "C2": {"Vzz_1e21_V_per_m2": 2.04, "asymmetry": 0.51}, "C3": {"Vzz_1e21_V_per_m2": 2.92, "asymmetry": 0.07}, "C4": {"Vzz_1e21_V_per_m2": 3.07, "asymmetry": 0.04}, "C5": {"Vzz_1e21_V_per_m2": 1.97, "asymmetry": 0.24}, "C6": {"Vzz_1e21_V_per_m2": 2.01, "asymmetry": 0.38}, "C7": {"Vzz_1e21_V_per_m2": -3.61, "asymmetry": 0.2}, "C8": {"Vzz_1e21_V_per_m2": 4.36, "asymmetry": 0.09}, "H1": {"Vzz_1e21_V_per_m2": 3.15, "asymmetry": 0.21, "isotope": "2H", "quadrupole_coupling_size_MHz": 0.218, "highest_NQR_line_MHz": 0.175}, "H2": {"Vzz_1e21_V_per_m2": 2.62, "asymmetry": 0.06, "isotope": "2H", "quadrupole_coupling_size_MHz": 0.181, "highest_NQR_line_MHz": 0.139}, "H3": {"Vzz_1e21_V_per_m2": 2.79, "asymmetry": 0.06, "isotope": "2H", "quadrupole_coupling_size_MHz": 0.193, "highest_NQR_line_MHz": 0.148}, "H4": {"Vzz_1e21_V_per_m2": 2.84, "asymmetry": 0.07, "isotope": "2H", "quadrupole_coupling_size_MHz": 0.197, "highest_NQR_line_MHz": 0.151}, "H5": {"Vzz_1e21_V_per_m2": 2.92, "asymmetry": 0.09, "isotope": "2H", "quadrupole_coupling_size_MHz": 0.202, "highest_NQR_line_MHz": 0.156}, "H6": {"Vzz_1e21_V_per_m2": 2.88, "asymmetry": 0.07, "isotope": "2H", "quadrupole_coupling_size_MHz": 0.199, "highest_NQR_line_MHz": 0.153}, "H7": {"Vzz_1e21_V_per_m2": 2.66, "asymmetry": 0.08, "isotope": "2H", "quadrupole_coupling_size_MHz": 0.184, "highest_NQR_line_MHz": 0.142}, "H8": {"Vzz_1e21_V_per_m2": 2.66, "asymmetry": 0.09, "isotope": "2H", "quadrupole_coupling_size_MHz": 0.184, "highest_NQR_line_MHz": 0.142}, "H9": {"Vzz_1e21_V_per_m2": 2.76, "asymmetry": 0.1, "isotope": "2H", "quadrupole_coupling_size_MHz": 0.191, "highest_NQR_line_MHz": 0.148}, "O1": {"Vzz_1e21_V_per_m2": -16.9, "asymmetry": 0.84, "Vzz_axis": "at 89° to the line to its nearest atom, an H", "isotope": "17O", "quadrupole_coupling_size_MHz": 10.5, "highest_NQR_line_MHz": 2.85}, "O2": {"Vzz_1e21_V_per_m2": 17.3, "asymmetry": 0.74, "Vzz_axis": "at 32° to its shortest bond (to C)", "isotope": "17O", "quadrupole_coupling_size_MHz": 10.7, "highest_NQR_line_MHz": 2.96}}}, "ground_state": {"method": "r²SCAN+rVV10", "program": "dft", "energy_above_hull_meV_per_atom": 195, "magnetic_order": "none"}, "notes_on_the_results": {"notes": ["By Löwdin's projections, O1's p orbital along the axis of Vzz holds 1.92 electrons, and the two across it 1.49 each on average; O2's p orbital along the axis of Vzz holds 1.25 electrons, and the two across it 1.73 each on average. These counts move charge from anions to cations, so they compare only between sites with like neighbours, and to about 0.03 electron. In our tests such counts followed large changes of a gradient, but not always those of about 10%.", "Where the asymmetry is near 1, Vzz's sign and axis say little.", "The remaining notes are on the crystal's structure and ground state.", "Its volume ends 6% smaller than in the measured structure from which it began. The calculation leaves out thermal and zero-point expansion."]}, "run_times": {"this_property": ["r²SCAN+rVV10 single point with electric field gradients (76 atoms, 60 k-points): 14 s on 16 vCPUs (AMD EPYC).", "r²SCAN+rVV10 single point (76 atoms, 60 k-points): 21 s on 16 vCPUs (AMD EPYC).", "Together these used 9.3 vCPU-minutes."]}}